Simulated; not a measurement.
{"formula": "C10H14CdN4O4", "space_group": "P-1", "property": "lattice thermal conductivity", "of": {"temperature_K": 300}, "method": {"name": "the phonons' Boltzmann equation with three-phonon, four-phonon and isotope scattering, and wave-like tunnelling between branches, on forces from r²SCAN+rVV10", "program": "The DFT code, phono3py 4.13 and FourPhonon 1.3, with our own scripts for the force constants", "known_error": "In our tests near 300 K, some in PBEsol, crystals that were too anharmonic for this method or had imaginary modes came out at 0.3 to 4 times the measured value."}, "notes": ["An element's sites are numbered in the order in which the structure lists them.", "Wavevectors q are in the reciprocal axes of the conventional cell.", "The remaining notes are on the crystal's structure and ground state.", "The gap in r²SCAN+rVV10 is typically 20 to 30% too narrow, by our tests."], "caution": "Some of these results are doubtful; see the notes after them.", "structure": {"cell": {"a": 5.13, "b": 7.584, "c": 8.948, "alpha": 67.68, "beta": 89.49, "gamma": 73.84}, "sites": [["Cd", "1a", 0, 0, 0], ["C", "2i", -0.0058, 0.6474, 0.6953], ["C", "2i", 0.0896, 0.7784, 0.7394], ["C", "2i", 0.2041, 0.3964, 0.2026], ["C", "2i", 0.4417, 0.7821, 0.3828], ["C", "2i", 0.4262, 0.1933, 0.7724], ["O", "2i", 0.1981, 0.1615, 0.7783], ["O", "2i", 0.4507, 0.7899, 0.1129], ["N", "2i", 0.041, 0.1883, 0.1397], ["N", "2i", 0.2195, 0.2948, 0.1069], ["H", "2i", 0.058, 0.5924, 0.6022], ["H", "2i", 0.2404, 0.8531, 0.6898], ["H", "2i", 0.2346, 0.7749, 0.3703], ["H", "2i", 0.328, 0.4944, 0.19], ["H", "2i", 0.3488, 0.2807, 0.0192], ["H", "2i", 0.4406, 0.9055, 0.4175], ["H", "2i", 0.4333, 0.354, 0.5199]], "relaxed_in": "r²SCAN+rVV10", "starting_structure": "a measured one from the Crystallography Open Database"}, "values": {"conductivity_W_per_m_K": null}, "ground_state": {"method": "r²SCAN+rVV10", "program": "dft", "energy_above_hull_meV_per_atom": 172, "magnetic_order": "none"}, "notes_on_the_results": {"notes": ["The conductivity isn't settled, since the calculation gives its phonons a mean width of 55.4% of their frequencies, counting none as over 100%, which is too wide for the method, whose limit is 8%. That width may be the method's error, since the crystal has stiff bonds, with phonons up to 3268 cm⁻¹, and where such bonds swing, as in a molecular ion, this method can overstate four-phonon scattering. Without four-phonon scattering, whose calculated rates are unsure once they are so high, the mean width would be 7.1%. The fitted force constants give no imaginary phonon.", "The mesh of phonons is too coarse for it. Much of the heat would pass by tunnelling between modes, which this method overestimates in a crystal of weakly bound layers, chains or molecules. The solution itself came to 2.58 W/(m K), as a mean over directions. That and the figures below may be far off, and count as no values. In our tests, crystals that were too anharmonic mostly came out at 0.4 to 0.9 times their measured conductivities, but CuI at 4 times. The force constants were fitted to the forces in 142 randomly displaced supercells, with Born charges found by perturbation theory with r²SCAN.", "By direction, the solution came to 2.82 W/(m K) along a, 3.18 along b and 2.59 along c, and its principal values are 1.56, 2.63 and 3.54. The lowest lies 39° from the normal to a and c. The lowest isn't settled, since much of it is tunnelling between modes, which this method overestimates across weakly bound layers or chains. The middle principal value, 2.63, may be too high, since 95% of it is tunnelling between modes, which this method overestimates across weakly bound chains or molecules.", "The heat capacity is 1.76 MJ/(m³ K). In displacements as large as classical thermal motion's, the cubic forces are 12% of the harmonic ones. The strongest bonds set that figure, which says little of a loosely held atom. Over all the modes, most of which carry little heat, the phonons' widths are on average 55.4% of their frequencies, and would be 7.1% without four-phonon scattering. Four-phonon collisions make 59% of the scattering of those that carry the heat.", "Half of the heat is carried by phonons below 31 cm⁻¹, and nine tenths below 75, in a spectrum that reaches 3268 and whose widest gap runs from 1609 to 3031. Half is carried by free paths of over 3.3 nm, in modes that hold 0.47% of the heat capacity. Half is carried by phonons that are faster than 1.9 km/s, and half by those that live longer than 1.6 ps. These medians follow whichever modes still carry the heat, so more scattering can raise them.", "By frequency, in steps of 20 cm⁻¹ from zero, the shares of the heat are 15, 52, 19, 5, 2 and 2%, with 5% above 120. By branch, counted from the lowest at each wavevector, the first 6 carry 24, 38, 25, 3, 1 and 1%, and the other 93 together 8%.", "These are the 8 modes with the largest shares of the heat on this mesh of 175 wavevectors, each with its number of equivalent wavevectors, its frequency, speed and lifetime, and their joint share: branch 2 at q = (1/7, 0, 0), ×2, 22 cm⁻¹, 2.4 km/s, 5.8 ps, 8.8%; branch 1 at q = (0, 1/5, 0), ×2, 10 cm⁻¹, 2.1 km/s, 5.9 ps, 6.2%; branch 3 at q = (0, 1/5, 1/5), ×2, 31 cm⁻¹, 3.2 km/s, 1.7 ps, 4.2%; branch 3 at q = (1/7, 1/5, 0), ×2, 47 cm⁻¹, 3.0 km/s, 1.7 ps, 4.0%; branch 3 at q = (0, 0, 1/5), ×2, 26 cm⁻¹, 3.0 km/s, 2.2 ps, 4.0%; branch 2 at q = (1/7, 0, −1/5), ×2, 27 cm⁻¹, 1.9 km/s, 4.1 ps, 3.4%; branch 2 at q = (1/7, 1/5, 0), ×2, 31 cm⁻¹, 2.5 km/s, 1.9 ps, 3.1%; branch 2 at q = (−1/7, 1/5, 1/5), ×2, 30 cm⁻¹, 2.1 km/s, 3.1 ps, 2.5%. The modes nearest Γ also stand for the longer waves that the mesh misses, so their shares, and those of the lowest frequencies, depend on the mesh. The four-phonon rates are sampled at random, so the lifetime and share of a mode that is scattered mostly that way can be far off.", "It would be 14% higher without four-phonon scattering, the same with one isotope of each element, and the same by relaxation times. Tunnelling between modes gives 96% of it, or 2.5 W/(m K), which is left out of the shares of the heat above. In grains of 100 nm, whose walls scatter every phonon, it is 2.57 W/(m K), or 100% as much. That includes 2.5 W/(m K) of tunnelling, which was calculated again with the walls' scattering added to the modes' widths. Of the heat in those grains, tunnelling aside, half is carried below 31 cm⁻¹ and nine tenths below 78, and the lowest three branches carry 86%. Tunnelling isn't calculated again for the mean values without four-phonon scattering and with one isotope of each element, but is held at 2.5 W/(m K).", "By the fitted force constants, the lowest optical mode at Γ is 59 cm⁻¹, with 53% of its kinetic energy on C (14% on C1 and 11% on C2), 27% on O (20% on O1) and 13% on N; and the lowest mode of the waves that double the cell, at q = (0, 0, 1/2), is 13 cm⁻¹, with 35% of its kinetic energy on Cd, 29% on C, 18% on O and 15% on N. Under 40 cm⁻¹ the fit can be off by tens of cm⁻¹, and can hide a weak instability. A mode can be low because its atoms are heavy, so these shares needn't show which atom is held most loosely.", "At 300 K its phonons are strongly damped. Heat then also shifts their frequencies, which is left out, and can change the value by a third or more. The widths and the four-phonon share may be too high, and the conductivity too low, since the crystal has stiff bonds, with phonons up to 3268 cm⁻¹, and where such bonds swing, as in a molecular ion, this method can overstate four-phonon scattering. Hydrogen's zero-point motion is large, and its effect on the force constants is left out. In our test, r²SCAN gave LiH 1.5 times its measured conductivity, and NaH 3 times a pressed pellet's.", "In its harmonic spectrum, by frozen waves, a mode at Γ or on the zone's boundary is too soft, beside the calculation's noise, to be sure of its frequency or that it's real.", "The remaining notes are on the crystal's structure and ground state.", "Its volume ends 8% smaller than in the measured structure from which it began. The calculation leaves out thermal and zero-point expansion."]}, "run_times": {"this_property": ["Drawing of randomly displaced supercells: 7 s on 4 vCPUs (AMD EPYC).", "r²SCAN+rVV10 single point, 146 runs: from 5 s (99 atoms, 3 k-points) to 31 s (165 atoms, 6 k-points) on 16 vCPUs, summing to 32 min.", "r²SCAN DFPT permittivity and Born charges with their ground state (33 atoms, 36 k-points, further k-points of its own for the field's response): 13 s on 16 vCPUs (Intel Xeon).", "phono3py and FourPhonon, phonon Boltzmann transport with three-phonon scattering and randomly sampled four-phonon processes, after a fit of force constants to given forces (33 atoms, 175 three-phonon q-points): 27 min on 32 vCPUs (Intel Xeon).", "Together these used 23 vCPU-hours."]}}